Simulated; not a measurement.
{"formula": "Nb3MnGa2C2", "space_group": "P3m1", "property": "relaxed structure and formation energy", "method": {"name": "r²SCAN", "program": "dft", "known_error": "On magnetic metals in our tests, it missed measured formation enthalpies by 0.08 eV per atom and volumes by 2% on average. Its competing phases and elements may have used any of our builds. Put on one zero, their energies agreed within 0.13 meV per atom in nine of ten, but about one magnetic run in fifty ended in another state."}, "notes": ["A learned potential took the relaxation's first steps, and DFT finished it. No distortion of lower symmetry was looked for, except any that an order of spins or orbitals brings, so the crystal may be unstable against one.", "The hull is built from a list of measured and predicted phases of these elements, in the same method. Most of those were relaxed by a learned potential and then loosely by DFT, which in a few left the potential's cell as it was.", "In our tests the cohesive energies of 22 transition metals missed by 0.4 eV per atom on average, and a compound carries its elements' errors in proportion.", "The states at the Fermi level are averaged over about 0.1 eV.", "A label such as Nb1 counts that element's sites, in the structure's order.", "Our list of phases has no other structure of this formula, so none was compared.", "r²SCAN can give a metal moments that are too large, or that the real one lacks, and can choose the wrong order."], "caution": "Some of these results are doubtful; see the notes after them.", "structure": {"cell": {"a": 3.113, "c": 13.231}, "sites": [["Nb", "1a", 0, 0, 0], ["Nb", "1a", 0, 0, 0.3306], ["Nb", "1b", "1/3", "2/3", 0.5173], ["Mn", "1b", "1/3", "2/3", 0.8308], ["Ga", "1a", 0, 0, 0.6809], ["Ga", "1b", "1/3", "2/3", 0.1657], ["C", "1c", "2/3", "1/3", 0.4239], ["C", "1c", "2/3", "1/3", 0.9098]], "relaxed_in": "r²SCAN", "before_relaxation": {"source": "a calculated one from the Open Quantum Materials Database", "space_group": "P3m1", "cell": {"a": 3.11, "c": 13.212}, "sites": [["Nb", "1a", 0, 0, 0], ["Nb", "1a", 0, 0, 0.3331], ["Nb", "1b", "1/3", "2/3", 0.5208], ["Mn", "1b", "1/3", "2/3", 0.8387], ["Ga", "1a", 0, 0, 0.6885], ["Ga", "1b", "1/3", "2/3", 0.1665], ["C", "1c", "2/3", "1/3", 0.4272], ["C", "1c", "2/3", "1/3", 0.901]]}}, "values": {"formation_energy_eV_per_atom": -0.468, "energy_above_hull_meV_per_atom": 72, "cohesive_energy_eV_per_atom": 5.9, "band_gap_eV": 0.0, "states_at_fermi_level_per_eV_per_atom": 0.36, "unenhanced_sommerfeld_coefficient_mJ_per_K2_per_mol_of_atoms": 0.85, "density_g_per_cm3": 7.43, "volume_Å3_per_atom": 13.88, "magnetic_order": "ferromagnetic", "kind_of_order_is_decided_in_this_method": false, "net_moment_μB_per_formula_unit": 2.99, "dimensions_of_bonding": 3, "is_polar": true, "nearest_neighbours_Å": {"Mn–C": 2.08, "Nb–C": 2.16, "Mn–Ga": 2.68, "Nb–Ga": 2.81}, "neighbours": {"Nb1": "3 C at 2.16 Å, 3 Ga at 2.84 Å, 3 Mn at 2.87 Å and 6 Nb at 3.11 Å", "Nb2 and Nb3": "3 C at 2.18 Å, 3 Ga at 2.81 to 2.83 Å and 9 Nb at 3.06 to 3.11 Å", "Mn": "3 C at 2.08 Å, 3 Ga at 2.68 Å and 3 Nb at 2.87 Å", "Ga1": "3 Mn at 2.68 Å, 3 Nb at 2.81 Å and 6 Ga at 3.11 Å", "Ga2": "6 Nb (3 at 2.83 and 3 at 2.84 Å) and 6 Ga at 3.11 Å [anticuboctahedron]", "C1": "6 Nb at 2.18 Å [CNb₆ octahedron]", "C2": "3 Mn at 2.08 Å and 3 Nb at 2.16 Å [CMn₃Nb₃ octahedron, angles 85 to 97°]"}, "shortest_distances_of_other_pairs_Å": {"Mn–Mn": 3.11}, "lowest_mixture_of_other_formulas": [{"formula": "Nb3GaC2", "space_group": "P6_3/mmc", "share_of_atoms": 0.75, "formation_energy_eV_per_atom": -0.642, "structure_is_by_analogy": true}, {"formula": "MnGa", "space_group": "P4/mmm", "share_of_atoms": 0.25, "formation_energy_eV_per_atom": -0.236, "structure_is_from": "the Materials Project"}], "energy_above_that_mixture_meV_per_atom": 72}, "notes_on_the_results": {"notes": ["Through its 3 C, Nb1 shares edges with 3 Mn, and corners with 6 Nb (Nb–C–Nb 92°) and 3 Mn. Through their 3 C, Nb2 and Nb3 each share edges with 3 Nb, and corners with 9 Nb (Nb–C–Nb 91 to 180°). Through its 3 C, Mn shares edges with 3 Nb, and corners with 3 Nb and 6 Mn (Mn–C–Mn 97°). That count leaves out Ga.", "The formation energy is relative to bcc Nb, antiferromagnetic δ-Mn (lower in r²SCAN than its usual form), α-Ga and graphite.", "The magnetic order is undecided, since the lowest states are too close to rank with confidence."]}, "run_times": {"relaxation_and_ground_state": ["The learned potential PET-OMat, first guess at the structure, which DFT may not use (8 atoms): 9 s on 4 vCPUs (AMD EPYC).", "r²SCAN single point, 4 runs: from 9 s (8 atoms, 288 k-points, light settings) to 26 s (16 atoms, 144 k-points, spin-polarised, light settings) on 4 vCPUs (AMD EPYC), summing to 61 s.", "r²SCAN single point, 8 runs (spin-polarised): from 10 s (8 atoms, 972 k-points) to 38 s (32 atoms, 72 k-points, light settings) on 16 vCPUs (AMD EPYC), summing to 3.0 min.", "r²SCAN relaxation, 5 runs: from 9 s (8 atoms, 432 k-points, 6 steps) to 30 s (16 atoms, 486 k-points, spin-polarised, 4 steps) on 16 vCPUs (AMD EPYC), summing to 98 s.", "r²SCAN single point with band energies (8 atoms, 972 k-points, bands at 192 k-points, spin-polarised): 18 s on 16 vCPUs (AMD EPYC).", "Together these used 84 vCPU-minutes."]}}